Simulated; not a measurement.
{"material": "amorphous SiO₂/largely crystalline HfO₂ with an oxide layer of Tm", "family": "dipole layers between amorphous silica and largely crystalline hafnia", "design": {"dopant": "Tm", "codopant": null, "share": 50}, "added_cations_1e14_per_cm2": {"Tm": 7.26}, "method": "Learned potentials made this structure. NEP89 quenched the two films, and PET-MAD relaxed them, and then, with every mass set to 25 u, melted the middle of the stack at 5000 K, held it at 3200 K for 4.5 ps, cooled it to 1400 K in 9 ps and then to 100 K, and relaxed it. r²SCAN in our DFT code at 500 eV (PAW, Γ point, dipole correction) then relaxed it for up to 12 steps, towards 0.12 eV/Å. Atoms tagged 0 stayed where the potentials put them, and those tagged 2 moved as one body. The undoped stacks' and crystalline oxides' values were calculated beforehand in our DFT code, with the same PAW files. A threshold shift is the vacuum step of a blank, which is the same stack with a layer of HfO₂, less this stack's. The learned potential is poor for open 4f shells, so it melted Lu in place of Tm, and only the DFT relaxation tells the two apart. There Tm is trivalent, with its 4f electrons held in the core, so their levels are left out of the gap.", "check_against_measurements": "This method missed its check: for six elements, differences between mean shifts were 0.32 V off, where 0.25 was allowed and predicting no change gives 0.44. That supports a large change's direction, and not its size. The other quantities are unchecked. No measured shift was compared for Tm.", "limits": "There is no silicon channel, gate metal or fixed charge, and the layer was put at the interface by hand. The potentials have no explicit long-range electrostatics. PET-MAD's energies favour large dipoles more than r²SCAN's do, so it probably exaggerates differences between layers. The slab's free faces can set its gap. The melt's height is fixed by an assumed volume for each oxide, which the added thickness mostly repeats.", "note": "This is one small glass. Its step scatters from glass to glass by 0.6 to 1.2 V, depending on the layer, so only the mean of many is a prediction. A state's shares are as our DFT code divides it among the atoms, and another division would give other shares.", "caution": "Some of these results are doubtful; see the notes after them.", "zero_of_the_shifts": "The blank only adds HfO₂ to HfO₂, which should shift nothing, yet its vacuum step lies 0.26 ± 0.05 V from that of the stack with no layer, for an unknown cause. So the zero of these shifts is unsure by about that much, and those from the blank were mostly more negative than the measured ones.", "threshold_shift_of_all_cells_V": {"mean": -0.266, "standard_error": 0.083, "cells": 126, "mean_from_the_stack_with_no_layer": -0.01}, "left_out_of_the_mean_because": "the gap was under 0.2 eV", "r2SCAN": {"vacuum_step_hafnia_less_silica_eV": -3.777, "slab_gap_eV": 0.053, "highest_filled_state_shares": {"O": 0.95, "Si": 0.05, "Hf": 0.0, "Tm": 0.0}, "lowest_empty_state_shares": {"O": 0.39, "Si": 0.0, "Hf": 0.61, "Tm": 0.0}, "threshold_shift_V": 2.257, "largest_force_left_eV_per_angstrom": 0.104, "dopants": {"Tm": {"effective_coordination_number": 5.15, "oxygen_bond_angstrom": 2.204, "share_of_its_oxygens_on_Si": 0.42, "share_of_its_oxygens_on_Hf": 0.65}}, "Si_O_Si_bridges": 40, "oxygens_on_one_Si": 16, "O_O_bonds": 0}, "structure_from_the_learned_potentials": {"cell_angstrom": [10.5, 10.5, 29.0], "elements": "O Si O Si O O O Si O O Si Si O O Si Si O Si O Si O O O O O O Si O O Si Si O Si O O O O O O O O O Si O Si Si Si Si O O O O O O O O Si Si O O O O Si Si O O Si O O O O Si O O Hf O Hf O O O O O O O Hf Hf O Hf O O O O O O O O O O O Hf O Hf O O O Hf Hf O Hf O Hf O O O O Hf O O O O O Hf Hf Hf O Hf O Hf O O O O O Hf Hf O Hf Hf Hf O Hf O Hf O O Tm O Tm Tm O Tm O Tm O O Tm Tm O O O Tm O O O", "tags": "10011010111001110001011000111001110010000001100101111000100010110011111012112111111111122212211122222221211122212221212122211111222121122221112211111111111111111111", "positions_angstrom": [[7.335, 2.579, 11.424], [8.084, 5.656, 6.547], [2.458, 1.23, 7.743], [2.774, 4.088, 15.537], [4.258, 6.323, 9.891], [4.621, 7.228, 5.452], [2.459, 2.975, 9.816], [8.967, 0.831, 7.131], [6.774, 8.82, 11.048], [7.276, 0.159, 12.915], [3.004, 2.989, 11.317], [7.81, 8.662, 6.748], [7.625, 8.585, 8.381], [8.276, 6.906, 10.359], [4.542, 5.604, 11.258], [7.906, 8.454, 9.977], [8.011, 5.58, 8.175], [2.859, 3.557, 5.714], [8.404, 7.239, 6.22], [0.101, 6.996, 16.404], [5.014, 1.647, 7.189], [4.4, 6.666, 12.482], [8.169, 4.323, 12.902], [6.356, 9.006, 6.116], [0.539, 3.223, 7.911], [4.599, 8.04, 7.915], [5.883, 3.0, 10.83], [9.143, 4.437, 10.301], [0.316, 5.536, 12.96], [5.016, 5.669, 5.866], [3.93, 6.607, 8.341], [9.227, 9.329, 10.358], [1.248, 7.369, 9.22], [3.191, 4.64, 11.686], [9.648, 1.973, 6.182], [4.716, 5.544, 7.444], [0.642, 0.511, 10.785], [10.43, 6.488, 8.899], [6.643, 5.344, 5.782], [5.637, 10.237, 8.705], [2.336, 6.854, 8.099], [2.965, 3.714, 7.325], [6.07, 1.26, 8.336], [9.068, 3.352, 15.241], [6.636, 9.235, 12.622], [10.417, 3.417, 6.392], [4.815, 8.59, 6.386], [4.174, 8.073, 13.39], [9.85, 0.458, 8.425], [9.752, 2.426, 12.072], [0.408, 0.561, 13.531], [1.911, 2.307, 12.253], [1.685, 7.031, 10.761], [3.967, 4.629, 5.119], [7.546, 1.38, 7.689], [0.984, 8.976, 8.991], [0.54, 1.389, 12.152], [3.644, 0.997, 6.601], [3.87, 9.921, 6.171], [9.304, 4.615, 6.162], [4.512, 2.422, 11.536], [1.226, 3.705, 5.41], [9.015, 5.833, 9.42], [8.678, 3.587, 11.586], [8.76, 9.914, 6.343], [3.258, 1.998, 5.354], [10.448, 10.076, 9.622], [4.948, 9.307, 12.776], [5.897, 2.573, 9.318], [7.863, 5.771, 15.96], [2.513, 8.073, 13.418], [2.073, 2.758, 8.277], [9.947, 2.49, 17.738], [3.232, 9.197, 22.059], [8.551, 8.992, 18.538], [10.032, 7.616, 15.054], [1.479, 8.083, 22.345], [4.217, 3.301, 15.494], [1.608, 2.339, 20.141], [5.302, 6.025, 16.74], [10.474, 5.419, 16.541], [6.1, 1.461, 15.196], [4.954, 2.798, 20.172], [3.401, 7.67, 18.164], [3.374, 1.522, 19.681], [4.829, 9.207, 18.725], [2.994, 0.045, 15.054], [10.23, 0.17, 23.448], [8.479, 4.268, 23.874], [4.978, 4.267, 23.881], [8.433, 5.484, 19.189], [8.481, 1.462, 23.823], [1.482, 9.522, 23.872], [4.888, 7.823, 20.301], [3.774, 2.069, 17.778], [1.448, 5.342, 19.631], [10.229, 9.198, 22.058], [8.478, 9.52, 23.874], [4.979, 6.71, 23.824], [3.231, 5.417, 23.45], [10.227, 1.42, 21.863], [3.232, 0.167, 23.45], [1.476, 6.712, 23.817], [10.131, 7.59, 17.958], [1.476, 1.463, 23.82], [1.365, 9.115, 18.161], [10.286, 6.375, 19.795], [4.593, 7.8, 14.94], [6.73, 0.168, 23.45], [3.232, 3.948, 22.059], [8.478, 2.832, 22.348], [1.617, 7.7, 16.457], [6.726, 3.949, 22.06], [3.231, 1.421, 21.868], [4.98, 9.518, 23.877], [6.687, 1.785, 19.715], [6.724, 6.671, 21.868], [2.922, 4.852, 17.037], [6.727, 9.199, 22.058], [4.963, 5.408, 19.397], [10.229, 6.67, 21.864], [8.478, 8.083, 22.348], [6.728, 5.417, 23.452], [3.53, 6.674, 16.259], [6.778, 2.681, 17.802], [7.245, 0.616, 16.632], [6.601, 8.009, 18.474], [1.962, 6.237, 12.555], [1.482, 4.27, 23.874], [3.231, 6.671, 21.866], [4.983, 1.461, 23.826], [2.894, 10.166, 18.892], [8.481, 6.709, 23.818], [3.149, 6.41, 19.802], [6.676, 6.491, 19.77], [10.231, 3.946, 22.058], [4.98, 8.081, 22.349], [1.481, 2.832, 22.346], [10.23, 5.418, 23.447], [1.427, 7.841, 20.093], [4.203, 1.223, 15.922], [5.3, 10.228, 17.01], [4.979, 2.83, 22.35], [6.728, 1.423, 21.866], [5.202, 0.271, 19.844], [6.802, 7.505, 15.662], [7.062, 8.055, 13.664], [0.041, 1.825, 15.837], [10.191, 1.586, 19.587], [8.534, 7.823, 20.229], [4.942, 4.018, 17.598], [5.786, 4.617, 11.127], [9.27, 5.323, 14.388], [0.798, 10.266, 16.647], [10.291, 9.968, 19.113], [8.699, 4.179, 17.236], [7.754, 1.944, 13.806], [1.634, 3.047, 15.296], [8.414, 2.613, 20.262], [7.915, 9.153, 16.651], [1.218, 9.451, 14.68], [8.683, 0.832, 15.373], [7.741, 0.319, 18.718], [2.783, 5.485, 14.628]]}, "structure_after_r2SCAN": {"cell_angstrom": [10.5, 10.5, 29.0], "elements": "O Si O Si O O O Si O O Si Si O O Si Si O Si O Si O O O O O O Si O O Si Si O Si O O O O O O O O O Si O Si Si Si Si O O O O O O O O Si Si O O O O Si Si O O Si O O O O Si O O Hf O Hf O O O O O O O Hf Hf O Hf O O O O O O O O O O O Hf O Hf O O O Hf Hf O Hf O Hf O O O O Hf O O O O O Hf Hf Hf O Hf O Hf O O O O O Hf Hf O Hf Hf Hf O Hf O Hf O O Tm O Tm Tm O Tm O Tm O O Tm Tm O O O Tm O O O", "tags": "10011010111001110001011000111001110010000001100101111000100010110011111012112111111111122212211122222221211122212221212122211111222121122221112211111111111111111111", "positions_angstrom": [[7.348, 2.585, 11.338], [8.084, 5.656, 6.547], [2.458, 1.23, 7.743], [2.756, 4.189, 15.462], [4.241, 6.306, 9.89], [4.621, 7.228, 5.452], [2.454, 3.016, 9.814], [8.967, 0.831, 7.131], [6.767, 8.803, 11.039], [7.254, 0.214, 12.857], [3.027, 3.006, 11.295], [7.81, 8.662, 6.748], [7.625, 8.585, 8.381], [8.284, 6.919, 10.36], [4.563, 5.618, 11.255], [7.901, 8.47, 9.959], [8.011, 5.58, 8.175], [2.859, 3.557, 5.714], [8.404, 7.239, 6.22], [0.083, 7.081, 16.31], [5.014, 1.647, 7.189], [4.421, 6.707, 12.461], [8.149, 4.351, 12.786], [6.356, 9.006, 6.116], [0.539, 3.223, 7.911], [4.599, 8.04, 7.915], [5.885, 3.024, 10.759], [9.184, 4.452, 10.235], [0.343, 5.548, 12.933], [5.016, 5.669, 5.866], [3.93, 6.607, 8.341], [9.23, 9.329, 10.37], [1.244, 7.377, 9.188], [3.211, 4.653, 11.701], [9.648, 1.973, 6.182], [4.716, 5.544, 7.444], [0.645, 0.516, 10.774], [10.43, 6.488, 8.899], [6.643, 5.344, 5.782], [5.637, 10.237, 8.705], [2.336, 6.854, 8.099], [2.965, 3.714, 7.325], [6.07, 1.26, 8.336], [9.044, 3.49, 15.137], [6.619, 9.286, 12.571], [10.417, 3.417, 6.392], [4.815, 8.59, 6.386], [4.159, 8.133, 13.308], [9.85, 0.458, 8.425], [9.763, 2.474, 12.012], [0.378, 0.664, 13.507], [1.932, 2.324, 12.236], [1.677, 7.052, 10.733], [3.967, 4.629, 5.119], [7.546, 1.38, 7.689], [0.984, 8.976, 8.991], [0.546, 1.443, 12.095], [3.644, 0.997, 6.601], [3.87, 9.921, 6.171], [9.304, 4.615, 6.162], [4.533, 2.436, 11.506], [1.226, 3.705, 5.41], [9.013, 5.863, 9.395], [8.682, 3.601, 11.481], [8.76, 9.914, 6.343], [3.258, 1.998, 5.354], [10.443, 10.072, 9.608], [4.936, 9.376, 12.724], [5.897, 2.658, 9.247], [7.861, 5.913, 15.916], [2.501, 8.132, 13.333], [2.073, 2.758, 8.277], [9.919, 2.571, 17.605], [3.2, 9.328, 21.938], [8.535, 9.125, 18.414], [10.042, 7.694, 14.946], [1.448, 8.214, 22.223], [4.209, 3.422, 15.417], [1.576, 2.448, 20.032], [5.261, 6.12, 16.691], [10.466, 5.514, 16.5], [6.053, 1.568, 15.095], [4.923, 2.923, 20.042], [3.374, 7.805, 18.063], [3.342, 1.63, 19.553], [4.793, 9.336, 18.601], [2.968, 0.11, 14.96], [10.198, 0.301, 23.326], [8.447, 4.399, 23.752], [4.946, 4.398, 23.759], [8.398, 5.62, 19.103], [8.45, 1.593, 23.701], [1.45, 9.653, 23.75], [4.866, 7.969, 20.189], [3.747, 2.166, 17.669], [1.412, 5.485, 19.536], [10.197, 9.329, 21.937], [8.447, 9.651, 23.752], [4.948, 6.841, 23.702], [3.199, 5.548, 23.328], [10.195, 1.551, 21.741], [3.2, 0.298, 23.329], [1.445, 6.843, 23.695], [10.095, 7.711, 17.843], [1.444, 1.594, 23.698], [1.341, 9.229, 18.03], [10.252, 6.511, 19.671], [4.558, 7.884, 14.874], [6.698, 0.299, 23.328], [3.2, 4.079, 21.937], [8.446, 2.963, 22.226], [1.597, 7.785, 16.376], [6.694, 4.08, 21.938], [3.2, 1.552, 21.746], [4.948, 9.65, 23.755], [6.662, 1.905, 19.594], [6.693, 6.802, 21.746], [2.9, 4.94, 16.968], [6.696, 9.33, 21.936], [4.927, 5.542, 19.321], [10.198, 6.801, 21.742], [8.447, 8.214, 22.226], [6.696, 5.548, 23.33], [3.496, 6.77, 16.169], [6.745, 2.782, 17.692], [7.206, 0.761, 16.539], [6.564, 8.127, 18.328], [1.972, 6.261, 12.485], [1.451, 4.401, 23.752], [3.199, 6.802, 21.744], [4.951, 1.592, 23.704], [2.862, 10.285, 18.784], [8.449, 6.84, 23.696], [3.118, 6.544, 19.682], [6.644, 6.626, 19.641], [10.199, 4.077, 21.937], [4.948, 8.212, 22.227], [1.45, 2.963, 22.224], [10.199, 5.549, 23.325], [1.4, 7.969, 19.991], [4.157, 1.328, 15.788], [5.268, 10.341, 16.902], [4.947, 2.962, 22.229], [6.696, 1.554, 21.744], [5.174, 0.394, 19.731], [6.732, 7.618, 15.654], [7.045, 8.138, 13.657], [0.013, 1.908, 15.673], [10.147, 1.687, 19.455], [8.482, 7.97, 20.121], [4.907, 4.116, 17.523], [5.801, 4.628, 11.145], [9.176, 5.468, 14.228], [0.756, 10.351, 16.526], [10.281, 10.071, 19.005], [8.69, 4.282, 17.108], [7.694, 2.039, 13.676], [1.642, 3.126, 15.217], [8.379, 2.752, 20.152], [7.902, 9.302, 16.561], [1.184, 9.49, 14.552], [8.621, 0.966, 15.292], [7.746, 0.451, 18.646], [2.772, 5.579, 14.568]]}, "notes_on_the_results": {"known_limit": "Where our DFT code holds a lanthanide's 4f shell in the core, it uses pslibrary's PAW files with an added f projector. That projector was set by agreement with VASP, so a repeat in VASP isn't wholly independent. "}, "run_times": ["melt and quench of 2 cells with the learned potential PET-MAD, 64 runs (164 atoms): 2,026 to 4,630 s each on 4 vCPUs (AMD EPYC, Intel Xeon).", "r²SCAN relaxation in our DFT code, 127 runs (164 atoms): 117 to 1,345 s each on 16 vCPUs (AMD EPYC, Intel Xeon).", "HSE06 single point in our DFT code, 4 runs (164 atoms): 503 to 930 s each on 16 vCPUs (AMD EPYC, Intel Xeon)."]}